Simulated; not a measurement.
{"formula": "K2AgGeBr6", "space_group": "P2_1/c", "property": "relaxed structure and formation energy", "method": {"name": "r²SCAN+rVV10", "program": "dft"}, "notes": ["A learned potential took the relaxation's first steps, and DFT finished it. No distortion of lower symmetry was looked for, except any that an order of spins or orbitals brings, so the crystal may be unstable against one.", "The hull is built from a list of measured and predicted phases of these elements, in the same method. Most of those were relaxed by a learned potential and then loosely by DFT, which in a few left the potential's cell as it was.", "In our tests the cohesive energies of 22 transition metals missed by 0.4 eV per atom on average, and a compound carries its elements' errors in proportion.", "The states at the Fermi level are averaged over about 0.1 eV.", "A label such as Br1 counts that element's sites, in the structure's order.", "The formation energy is relative to bcc K, fcc Ag, diamond Ge and solid Br₂.", "Our list of phases has no other structure of this formula, so none was compared."], "caution": "Some of these results are doubtful; see the notes after them.", "values": {"formation_energy_eV_per_atom": -1.113, "energy_above_hull_meV_per_atom": 29, "cohesive_energy_eV_per_atom": 2.91, "band_gap_eV": 0.0, "states_at_fermi_level_per_eV_per_atom": 0.18, "unenhanced_sommerfeld_coefficient_mJ_per_K2_per_mol_of_atoms": 0.42, "density_g_per_cm3": 4.17, "volume_Å3_per_atom": 29.4, "magnetic_order": "none", "dimensions_of_bonding": 3, "is_polar": false, "nearest_neighbours_Å": {"Ge–Br": 2.64, "Ag–Br": 2.74, "K–Br": 3.31}, "neighbours": {"K": "9 Br (8 at 3.31 to 3.60 and 1 at 4.08 Å) [1 more Br at 4.41 Å]", "Ag": "6 Br (2 at 2.74, 2 at 2.77 and 2 at 2.78 Å) [AgBr₆ octahedron]", "Ge": "6 Br (2 at 2.64, 2 at 2.65 and 2 at 2.66 Å) [GeBr₆ octahedron]", "Br1": "1 Ge at 2.65 Å, 1 Ag at 2.78 Å (Ge–Br–Ag 153°) and 3 K (1 at 3.31, 1 at 3.48 and 1 at 3.60 Å)", "Br2": "1 Ge at 2.66 Å, 1 Ag at 2.77 Å (Ge–Br–Ag 154°) and 3 K (1 at 3.35, 1 at 3.52 and 1 at 3.57 Å)", "Br3": "1 Ge at 2.64 Å, 1 Ag at 2.74 Å (Ge–Br–Ag 157°) and 3 K (1 at 3.32, 1 at 3.34 and 1 at 4.08 Å)"}, "lowest_mixture_of_other_formulas": [{"formula": "K3Ge2Br7", "space_group": "P2_1/c", "share_of_atoms": 0.3, "formation_energy_eV_per_atom": -1.308, "structure_is_by_analogy": true}, {"formula": "GeBr4", "space_group": "Pa-3", "share_of_atoms": 0.25, "formation_energy_eV_per_atom": -0.67, "structure_is_from": "the Materials Project"}, {"formula": "KBr", "space_group": "Fm-3m", "share_of_atoms": 0.25, "formation_energy_eV_per_atom": -1.979, "structure_is_from": "the Materials Project"}, {"formula": "AgBr", "space_group": "Fm-3m", "share_of_atoms": 0.2, "formation_energy_eV_per_atom": -0.436, "structure_is_from": "the Materials Project"}], "energy_above_that_mixture_meV_per_atom": 29}, "structure": {"cell": {"a": 7.341, "b": 7.602, "c": 12.816, "beta": 124.69}, "sites": [["K", "4e", 0.2283, 0.0674, 0.75], ["Ag", "2a", 0, 0, 0], ["Ge", "2d", 0.5, 0, 0.5], ["Br", "4e", 0.1698, 0.1976, 0.4625], ["Br", "4e", 0.2704, 0.7099, 0.4658], ["Br", "4e", 0.3275, 0.0053, 0.2547]], "relaxed_in": "r²SCAN+rVV10", "before_relaxation": {"source": "a calculated one from the Open Quantum Materials Database", "space_group": "P2_1/c", "cell": {"a": 7.509, "b": 7.744, "c": 13.122, "beta": 124.78}, "sites": [["K", "4e", 0.2296, 0.0662, 0.7495], ["Ag", "2a", 0, 0, 0], ["Ge", "2d", 0.5, 0, 0.5], ["Br", "4e", 0.1745, 0.2001, 0.4633], ["Br", "4e", 0.268, 0.7124, 0.4669], ["Br", "4e", 0.3253, 0.0054, 0.2556]]}}, "notes_on_the_results": {"notes": ["Through its 6 Br, Ag shares corners with 6 Ge. Through its 6 Br, Ge shares corners with 6 Ag. That count leaves out K.", "No lower state came from starting with parallel or opposed spins.", "Its electrons could fill whole bands, but these overlap the next by at least 0.96 eV.", "In our runs, under 1% of the halogen-rich crystals that began from a measured structure were metals without moments. So the real crystal may distort, split its valences or take moments, and have a gap, though HSE06 seldom opened one in such a metal's own structure."], "on_the_method": {"known_error": "On compounds with a large volume per atom in our tests, it missed measured formation enthalpies by 0.06 eV per atom and volumes by 1.7% on average. Its competing phases and elements may have used any of our builds. Put on one zero, their energies agreed within 0.13 meV per atom in nine of ten, but about one magnetic run in fifty ended in another state."}}, "run_times": {"relaxation_and_ground_state": ["The learned potential PET-MAD, first guess at the structure, which DFT may not use (20 atoms): 13 s on 4 vCPUs (Intel Xeon).", "r²SCAN+rVV10 single point, 11 runs: from 8 s (20 atoms, 36 k-points, light settings) to 48 s (40 atoms, 16 k-points, spin-polarised, light settings) on 16 vCPUs (Intel Xeon), summing to 4.1 min.", "r²SCAN+rVV10 relaxation (20 atoms, 72 k-points, 5 steps): 21 s on 16 vCPUs (Intel Xeon).", "r²SCAN+rVV10 single point with band energies (20 atoms, 72 k-points, bands at 140 k-points): 48 s on 16 vCPUs (Intel Xeon).", "Together these used 85 vCPU-minutes."]}}